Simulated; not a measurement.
{"formula": "KZn4(PO4)3", "space_group": "Pccn", "property": "orbital make-up of the electronic states", "method": {"name": "r²SCAN, with Löwdin's projections of the states", "program": "our DFT code", "known_error": "In our tests on 61 crystals, our DFT code and VASP agreed within 0.05 eV on a centre and 1 point on a share nine times in ten, but another choice of orbitals often changes a share by 10 to 60% of itself, and typically moves a centre by 0.1 eV, or by 0.3 for an early metal's d and 0.7 for a metal's p."}, "notes": ["Our DFT code projects the states on free atoms' orbitals, made orthogonal by Löwdin's method, and our own script averages over energy, so counts and shares are approximate.", "A shell's centre is the mean energy of the middle 80% of its filled states, over all its element's atoms, and its marks are the means around their 10% and 90% points. Its count includes its share of the bonds, so a formally empty shell has one too.", "What a shell has below the lowest energy that is counted, as in the 2s bands of N, O and F, is left out, so its count can be short.", "In our tests against measurement (in arXiv:1505.05245 and arXiv:2007.11150), r²SCAN put the d states of Zn and Cd 1.6 to 3.2 eV too high.", "Energies are from the valence-band top, and states are counted down to −12 eV, or −17 for K 3p and Zn 3d. A shell may have gaps between its marks, so its centre is a mean and needn't be a level. Weight in a distant band can pull a mark far out, and the centre too.", "The shares of the highest filled and the lowest empty state are means over any states that are degenerate with them. Those within 0.3 eV can differ, since a flatter band nearby can outweigh that state.", "The remaining notes are on the crystal's structure and ground state.", "The gap in r²SCAN is typically 20 to 30% too narrow, by our tests."], "caution": "Some of these results are doubtful; see the notes after them.", "structure": {"cell": {"a": 8.166, "b": 13.817, "c": 9.625}, "sites": [["K", "4c", 0.25, 0.25, 0.1915], ["Zn", "8e", 0.0868, 0.6454, 0.4967], ["Zn", "8e", 0.1056, 0.5509, 0.1922], ["P", "4d", 0.25, 0.75, 0.2538], ["P", "8e", 0.2449, 0.0657, 0.4335], ["O", "8e", 0.0968, 0.7378, 0.3428], ["O", "8e", 0.1181, 0.0876, 0.3212], ["O", "8e", 0.1322, 0.1498, 0.9358], ["O", "8e", 0.1593, 0.5293, 0.3919], ["O", "8e", 0.1674, 0.0528, 0.5758], ["O", "8e", 0.2362, 0.6601, 0.6555]], "relaxed_in": "r²SCAN", "starting_structure": "a measured one from the Crystallography Open Database"}, "values": {"filled_shells": {"K 3p": {"electrons_per_atom": 6.0, "centre_eV": -10.57, "lower_mark_eV": -10.6, "upper_mark_eV": -10.5}, "Zn 3d": {"electrons_per_atom": 9.9, "centre_eV": -4.11, "lower_mark_eV": -5.7, "upper_mark_eV": -2.1}, "P 3p": {"electrons_per_atom": 1.0, "centre_eV": -5.14, "lower_mark_eV": -6.6, "upper_mark_eV": -2.3}, "O 2p": {"electrons_per_atom": 5.2, "centre_eV": -2.99, "lower_mark_eV": -6.7, "upper_mark_eV": -0.5}}, "shares_within_0.3_eV_of_the_valence_band_top_percent": {"O 2p": 91, "Zn 3d": 8, "the rest": 1}, "shares_within_0.3_eV_of_the_conduction_band_bottom_percent": {"O 2p": 5, "the rest": 95}, "shares_of_the_highest_filled_state_percent": {"O 2p": 93, "Zn 3d": 6, "the rest": 1}, "shares_of_the_lowest_empty_state_percent": {"O 2p": 3, "the rest": 97}}, "ground_state": {"method": "r²SCAN", "program": "our DFT code", "energy_above_hull_meV_per_atom": 0, "magnetic_order": "none"}, "notes_on_the_results": {"notes": ["The highest energy at which K 3p holds most of the states is −10.51 eV, and the next band begins 1.70 eV above that.", "The rest of the states lies in shells that aren't named, such as most elements' outer s, or in no orbital, as between the atoms. At the conduction-band bottom it is so large that the named shells are a poor description. Most metals' empty p shells aren't projected on, so their neighbours' counts and shares take in part of that weight."]}, "run_times": {"this_property": ["Our DFT code, r²SCAN single point with density of states (80 atoms, 3×3×3 k-mesh, 168-point k-mesh for the density of states): 4.9 min on 16 vCPUs (Intel Xeon)."]}}